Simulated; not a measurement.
{"formula": "Mg2NbN3", "space_group": "C2/c", "property": "point defect", "of": {"defect": "interstitial Nb"}, "method": {"name": "DD-RSH-CAM supercell at one k-point, with the atoms held where r²SCAN left them after a search in PBEsol, and corrected for its size", "program": "VASP 6.6.1, with our DFT code for the band gap and the permittivities, and pydefect 0.10.1 for the correction"}, "notes": ["Charges from +5 to −1 were calculated, in a supercell of 72 atoms whose images lie 9.5 Å apart. There, at one mean-value k-point, away from Γ, VASP relaxed 20 defect structures with PBEsol, and then, with r²SCAN, the best at each charge that the defect held. A relaxation stops, often at its first step in the second functional, once it is predicted to gain under 4 meV more in the first or 8 meV in the second, and that gain is counted. One that runs out of steps may have up to 50 meV left. The size correction (after Kumagai and Oba) uses a static permittivity of 11 to 76 by axis.", "Only its likeliest places were calculated, so a lower one may have been missed.", "The remaining notes are on the crystal's structure and ground state.", "The gap in r²SCAN is typically 20 to 30% too narrow, by our tests."], "caution": "Some of these results are doubtful; see the notes after them.", "values": {"stable_charges": null, "transition_levels": null}, "structure": {"cell": {"a": 9.485, "b": 6.153, "c": 5.7, "beta": 117.83}, "sites": [["Mg", "8f", 0.1649, 0.0806, 0.0772], ["Nb", "4e", 0, 0.4106, 0.25], ["N", "4e", 0, 0.0995, 0.25], ["N", "8f", 0.1563, 0.4303, 0.0736]], "relaxed_in": "r²SCAN", "starting_structure": "a calculated one from the Materials Project"}, "ground_state": {"method": "r²SCAN", "program": "our DFT code", "energy_above_hull_meV_per_atom": 0, "magnetic_order": "none"}, "notes_on_the_results": {"notes": ["VASP then ran DD-RSH-CAM on seven of the defect's structures and on the perfect cell, with the atoms held. Those are the states that were stable in r²SCAN or might become so, with any other spin that lay lowest in PBEsol but that neither of the two could hold, and the hybrid hasn't tested any other charge. The valence-band top is the perfect cell's highest level, moved by r²SCAN's step from its k-point to the true top, and the gap of 2.8 eV is DD-RSH-CAM's by our DFT code. DD-RSH-CAM's share of exact exchange falls from 100% at short range to 17% at long range, which is the inverse of the crystal's electronic permittivity, and is half way between at 0.4 Å. Where a band edge is made of d levels whose shell isn't full, DD-RSH-CAM's gap can be far too wide: by 1 to 3 eV in the monoxides from MnO to NiO (Liu et al., 2020, J. Phys.: Condens. Matter 32, 015502). In our tests it is 0.7 eV too wide in TiO₂, whose shell is empty, and in LiCoO₂, whose cobalt has no moment, it is 6.5 eV where HSE06 gives 4.2.", "Its levels in DD-RSH-CAM aren't settled, since at a charge of 0 a carrier has a wide orbital, which in so small a cell gains up to 0.3 eV too much by exchange with itself.", "Counting from the valence-band top, the study from r²SCAN's energies, in HSE06's gap of 2.3 eV, has (+5/+3) at 0.48 eV; (+3/+2) at 1.14 eV; (+2/0) at 2.05 eV. That puts (+5/+3) 1.83 eV, (+3/+2) 1.17 eV and (+2/0) 0.26 eV below HSE06's conduction-band bottom.", "These further numbers aren't settled. By DD-RSH-CAM's own states, at +5, +4, +3, +2, +1, 0 and −1, (+5/+3) lies 0.74 eV above the valence-band top, (+3/+2) lies 1.36 eV above the valence-band top and (+2/0) lies 0.47 eV below the conduction-band bottom. The energy of so spread an electron depends on the cell. At its one k-point, the perfect crystal's lowest empty level lies 0.07 eV above the conduction-band bottom, and the electron gains up to 0.31 eV by exchange with itself."], "on_the_method": {"known_error": "This sort of defect wasn't checked systematically, but donors' levels deeper than 0.1 eV were 0.4 eV from measured ones on average, and anion vacancies' 0.2 eV."}}, "run_times": {"this_property": ["Our DFT code, r²SCAN DFPT permittivity and Born charges with their ground state (12 atoms, 105 k-points, further k-points of its own for the field's response): 18 s on 4 vCPUs (Intel Xeon 6975P-C).", "Our DFT code, RPA@r²SCAN dielectric matrix at one q-point with its ground state (12 atoms, 4 k-points, 1,320 empty bands, 150 eV screening cutoff): 21 s on 16 vCPUs (Intel Xeon).", "Our DFT code, DD-RSH-CAM single point (12 atoms, 60 k-points): 35 s on 16 vCPUs (AMD EPYC).", "Our DFT code, DD-RSH-CAM's screened stand-in single point with band energies (12 atoms, 60 k-points, bands at 5 k-points): 35 s on 16 vCPUs (AMD EPYC).", "Our DFT code, r²SCAN single point (12 atoms, 60 k-points): 6 s on 4 vCPUs (Intel Xeon 6975P-C).", "Our DFT code, HSE06 single point with band energies (12 atoms, 60 k-points, bands at 5 k-points): 46 s on 16 vCPUs (AMD EPYC).", "Our DFT code, r²SCAN single point with band energies (12 atoms, 5×5×5 k-mesh, bands at 4 k-points): 9 s on 4 vCPUs (AMD EPYC).", "Our DFT code, r²SCAN DFPT Γ-point phonons, permittivity and Born charges with their ground state (12 atoms, 105 k-points, further k-points of its own for the field's response): 44 s on 16 vCPUs (Intel Xeon).", "pydefect, finite-size charge corrections, 30 runs: 2 to 4 s each on 4 vCPUs (AMD EPYC), summing to 93 s.", "Its runs, timed or not, include those on the perfect crystal, and the semilocal search for the defect's structures."]}}